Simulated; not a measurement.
{"material": "amorphous SiO₂/largely crystalline HfO₂ with an oxide layer of 50% Pb and 50% Ti", "family": "dipole layers between amorphous silica and largely crystalline hafnia", "design": {"dopant": "Ti", "codopant": "Pb", "share": 50}, "added_cations_1e14_per_cm2": {"Pb": 3.63, "Ti": 3.63}, "method": "Learned potentials made this structure. NEP89 quenched the two films, and PET-MAD relaxed them, and then, with every mass set to 25 u, melted the middle of the stack at 5000 K, held it at 3200 K for 4.5 ps, cooled it to 1400 K in 9 ps and then to 100 K, and relaxed it. r²SCAN at 500 eV (PAW, Γ point, dipole correction) then relaxed it for up to 12 steps, towards 0.12 eV/Å. Atoms tagged 0 stayed where the potentials put them, and those tagged 2 moved as one body. The undoped stacks' and crystalline oxides' values were calculated beforehand in the DFT code, with the same PAW files. A threshold shift is the vacuum step of a blank, which is the same stack with a layer of HfO₂, less this stack's.", "check_against_measurements": "This method missed its check: for six elements, differences between mean shifts were 0.32 V off, where 0.25 was allowed and predicting no change gives 0.44. That supports a large change's direction, and not its size. The other quantities are unchecked. No measured shift was compared for Pb. Measured with Ti alone, in other stacks: about +0.25 V for 1 nm of its oxide (Maeng et al., Applied Physics Letters 96, 082905, 2010).", "limits": "There is no silicon channel, gate metal or fixed charge, and the layer was put at the interface by hand. The potentials have no explicit long-range electrostatics. PET-MAD's energies favour large dipoles more than r²SCAN's do, so it probably exaggerates differences between layers. The slab's free faces can set its gap. The melt's height is fixed by an assumed volume for each oxide, which the added thickness mostly repeats.", "note": "This is one small glass. Its step scatters from glass to glass by 0.6 to 1.2 V, depending on the layer, so only the mean of many is a prediction. A state's shares are as the DFT code divides it among the atoms, and another division would give other shares.", "zero_of_the_shifts": "The blank only adds HfO₂ to HfO₂, which should shift nothing, yet its vacuum step lies 0.26 ± 0.05 V from that of the stack with no layer, for an unknown cause. So the zero of these shifts is unsure by about that much, and those from the blank were mostly more negative than the measured ones.", "threshold_shift_of_all_cells_V": {"mean": -0.456, "standard_error": 0.061, "cells": 127, "mean_from_the_stack_with_no_layer": -0.196}, "r2SCAN": {"vacuum_step_hafnia_less_silica_eV": -1.295, "slab_gap_eV": 2.908, "highest_filled_state_shares": {"O": 0.95, "Si": 0.05, "Hf": 0.0, "Pb": 0.0, "Ti": 0.0}, "lowest_empty_state_shares": {"O": 0.23, "Si": 0.0, "Hf": 0.04, "Pb": 0.01, "Ti": 0.72}, "threshold_shift_V": -0.0, "largest_force_left_eV_per_angstrom": 0.144, "dopants": {"Pb": {"effective_coordination_number": 3.4, "oxygen_bond_angstrom": 2.337, "share_of_its_oxygens_on_Si": 0.15, "share_of_its_oxygens_on_Hf": 0.77}, "Ti": {"effective_coordination_number": 4.88, "oxygen_bond_angstrom": 1.907, "share_of_its_oxygens_on_Si": 0.35, "share_of_its_oxygens_on_Hf": 0.65}}, "Si_O_Si_bridges": 45, "oxygens_on_one_Si": 7, "O_O_bonds": 0}, "structure_from_the_learned_potentials": {"cell_angstrom": [10.5, 10.5, 29.0], "elements": "O O Si O O O O Si O O O Si O O O Si O Si Si O O O O O O O Si O Si Si O O O Si O O Si O Si O Si O O O O Si O O Si O Si O O O O Si O O Si O O Si Si O O Si Si O Si Si O O O O Hf O O O O O O O O O Hf Hf O Hf Hf O O Hf O Hf O O O Hf O Hf Hf O O O O O O Hf Hf O O O Hf Hf O O Hf O Hf O O Hf O O O Hf O O O O Hf Hf O Hf O O O Hf O O O O Hf Hf Pb O O Ti O Pb O O Pb O Ti O O O O O Ti Ti O Pb", "tags": "10001001100001100100101100100110101011111001100111110011100001001111001122121112221222121112211211212121222122111212121122221221111222112111212111111111111111111111", "positions_angstrom": [[6.376, 9.125, 9.833], [10.329, 9.98, 5.376], [3.38, 1.358, 6.079], [6.757, 5.049, 8.272], [0.671, 9.559, 9.93], [6.169, 8.656, 5.575], [4.841, 9.188, 7.758], [3.63, 8.919, 11.663], [3.778, 5.236, 12.771], [3.032, 5.545, 5.15], [8.821, 7.913, 5.452], [7.364, 7.682, 6.119], [7.902, 3.769, 6.304], [8.024, 7.366, 10.34], [3.204, 1.908, 10.459], [0.332, 0.782, 6.194], [10.494, 8.426, 7.484], [4.145, 2.054, 9.124], [10.331, 9.633, 8.573], [9.469, 2.91, 8.3], [9.243, 5.612, 12.137], [4.723, 3.605, 8.9], [5.012, 5.788, 10.348], [5.265, 0.881, 9.356], [10.488, 4.592, 6.596], [1.016, 7.548, 5.185], [10.032, 3.962, 9.472], [3.54, 8.05, 5.813], [9.413, 3.357, 6.739], [4.882, 6.13, 11.947], [0.644, 0.98, 14.834], [0.295, 0.471, 7.797], [9.935, 3.304, 10.955], [10.304, 8.426, 5.854], [4.659, 7.727, 12.194], [1.853, 0.997, 5.758], [0.742, 9.21, 11.575], [6.3, 5.568, 12.608], [2.804, 1.107, 11.872], [8.078, 3.47, 12.906], [10.121, 10.177, 14.452], [9.912, 2.078, 5.872], [6.963, 6.157, 5.815], [6.785, 3.897, 10.625], [1.049, 4.36, 9.047], [3.625, 4.202, 5.917], [1.872, 6.428, 7.316], [2.151, 8.427, 12.014], [7.686, 8.459, 9.197], [3.808, 9.152, 10.071], [5.817, 4.617, 9.52], [10.291, 9.463, 13.022], [3.558, 1.579, 7.686], [3.666, 2.724, 5.227], [2.843, 2.233, 13.08], [5.045, 9.772, 9.234], [5.577, 0.721, 15.094], [4.324, 0.111, 5.612], [2.386, 6.914, 5.832], [5.187, 4.408, 6.284], [7.48, 7.823, 7.718], [9.369, 6.597, 10.821], [4.714, 9.126, 6.156], [2.556, 3.998, 7.14], [10.43, 7.686, 11.251], [9.528, 4.039, 12.346], [6.688, 4.006, 12.24], [3.934, 10.416, 12.279], [6.7, 4.818, 6.661], [1.29, 4.928, 7.552], [9.444, 5.48, 9.6], [8.769, 9.642, 9.02], [6.376, 5.702, 23.785], [1.126, 8.456, 22.025], [2.826, 3.044, 17.639], [1.118, 5.728, 21.833], [4.834, 7.022, 17.958], [0.889, 1.63, 17.706], [8.026, 1.955, 18.039], [4.63, 8.458, 22.013], [4.629, 0.483, 21.828], [6.376, 0.452, 23.781], [8.182, 7.255, 18.073], [2.874, 5.703, 23.779], [9.879, 9.576, 22.322], [8.124, 1.739, 23.418], [1.175, 4.247, 18.227], [8.125, 6.988, 23.415], [1.202, 0.626, 19.676], [2.876, 4.644, 20.23], [6.371, 1.818, 20.075], [4.626, 1.74, 23.412], [4.625, 3.206, 22.022], [4.578, 0.559, 19.729], [6.311, 4.524, 20.158], [9.876, 8.14, 23.85], [6.372, 7.021, 19.897], [8.143, 0.638, 19.688], [6.374, 8.143, 23.837], [4.573, 5.79, 19.682], [4.626, 6.993, 23.406], [4.482, 3.845, 15.307], [6.374, 2.893, 23.846], [9.908, 1.805, 19.825], [1.122, 3.204, 22.022], [9.873, 5.699, 23.785], [8.132, 8.453, 22.024], [9.862, 8.435, 18.536], [9.871, 4.322, 22.315], [9.873, 2.891, 23.842], [9.906, 7.051, 19.961], [9.864, 4.526, 20.067], [8.114, 5.915, 19.682], [2.872, 4.324, 22.315], [9.956, 9.788, 20.126], [2.879, 8.142, 23.836], [2.955, 8.039, 17.802], [9.879, 0.45, 23.794], [9.792, 3.198, 18.355], [4.455, 9.57, 18.321], [2.873, 2.892, 23.842], [2.879, 9.575, 22.311], [8.132, 0.477, 21.837], [4.627, 5.728, 21.829], [2.848, 7.054, 19.585], [1.124, 1.739, 23.414], [2.88, 0.451, 23.779], [4.563, 4.206, 18.157], [1.888, 3.801, 15.765], [6.379, 9.793, 20.079], [6.378, 3.148, 18.628], [6.376, 4.324, 22.316], [8.122, 3.199, 22.022], [1.123, 6.99, 23.414], [2.952, 6.704, 16.236], [5.557, 3.03, 12.838], [8.123, 5.727, 21.833], [1.167, 5.758, 19.68], [3.032, 1.395, 16.425], [2.847, 9.996, 20.276], [1.121, 0.481, 21.833], [2.933, 1.855, 19.327], [6.382, 9.575, 22.311], [6.452, 8.48, 18.408], [6.633, 9.396, 14.305], [8.575, 0.217, 14.656], [1.402, 0.354, 11.82], [0.56, 2.878, 15.038], [5.201, 1.504, 17.813], [0.923, 6.147, 15.757], [2.993, 9.504, 16.216], [0.145, 9.329, 15.772], [5.01, 6.008, 15.835], [1.25, 9.632, 18.178], [1.515, 0.125, 16.505], [8.023, 4.431, 18.242], [0.09, 3.735, 13.506], [0.897, 7.078, 17.867], [9.725, 3.212, 16.182], [5.991, 9.074, 16.43], [4.636, 0.172, 16.54], [3.991, 3.564, 13.624], [8.209, 9.718, 18.258], [7.534, 2.144, 15.402]]}, "structure_after_r2SCAN": {"cell_angstrom": [10.5, 10.5, 29.0], "elements": "O O Si O O O O Si O O O Si O O O Si O Si Si O O O O O O O Si O Si Si O O O Si O O Si O Si O Si O O O O Si O O Si O Si O O O O Si O O Si O O Si Si O O Si Si O Si Si O O O O Hf O O O O O O O O O Hf Hf O Hf Hf O O Hf O Hf O O O Hf O Hf Hf O O O O O O Hf Hf O O O Hf Hf O O Hf O Hf O O Hf O O O Hf O O O O Hf Hf O Hf O O O Hf O O O O Hf Hf Pb O O Ti O Pb O O Pb O Ti O O O O O Ti Ti O Pb", "tags": "10001001100001100100101100100110101011111001100111110011100001001111001122121112221222121112211211212121222122111212121122221221111222112111212111111111111111111111", "positions_angstrom": [[6.406, 9.132, 9.828], [10.329, 9.98, 5.376], [3.38, 1.358, 6.079], [6.757, 5.049, 8.272], [0.711, 9.458, 9.877], [6.169, 8.656, 5.575], [4.841, 9.188, 7.758], [3.739, 8.908, 11.66], [3.797, 5.261, 12.796], [3.032, 5.545, 5.15], [8.821, 7.913, 5.452], [7.364, 7.682, 6.119], [7.902, 3.769, 6.304], [8.126, 7.452, 10.344], [3.228, 1.87, 10.413], [0.332, 0.782, 6.194], [10.494, 8.426, 7.484], [4.176, 2.05, 9.099], [10.331, 9.633, 8.573], [9.469, 2.91, 8.3], [9.189, 5.608, 12.045], [4.723, 3.605, 8.9], [5.015, 5.774, 10.344], [5.315, 0.892, 9.319], [10.488, 4.592, 6.596], [1.016, 7.548, 5.185], [10.014, 3.971, 9.418], [3.54, 8.05, 5.813], [9.413, 3.357, 6.739], [4.911, 6.117, 11.939], [1.045, 0.751, 14.453], [0.295, 0.471, 7.797], [9.818, 3.266, 10.847], [10.304, 8.426, 5.854], [4.782, 7.727, 12.179], [1.853, 0.997, 5.758], [0.868, 9.048, 11.479], [6.326, 5.524, 12.57], [2.842, 1.048, 11.794], [8.08, 3.455, 12.849], [10.435, 10.014, 14.291], [9.912, 2.078, 5.872], [6.963, 6.157, 5.815], [6.825, 3.888, 10.566], [1.045, 4.373, 9.051], [3.625, 4.202, 5.917], [1.872, 6.428, 7.316], [2.285, 8.326, 11.988], [7.716, 8.489, 9.176], [3.859, 9.167, 10.071], [5.821, 4.611, 9.506], [10.424, 9.22, 12.89], [3.558, 1.579, 7.686], [3.666, 2.724, 5.227], [2.766, 2.22, 12.964], [5.082, 9.784, 9.217], [6.124, 0.625, 14.456], [4.324, 0.111, 5.612], [2.386, 6.914, 5.832], [5.187, 4.408, 6.284], [7.48, 7.823, 7.718], [9.423, 6.569, 10.732], [4.714, 9.126, 6.156], [2.556, 3.998, 7.14], [10.643, 7.491, 11.112], [9.494, 4.041, 12.223], [6.672, 3.951, 12.172], [3.992, 10.414, 12.267], [6.7, 4.818, 6.661], [1.29, 4.928, 7.552], [9.404, 5.48, 9.5], [8.772, 9.696, 8.998], [7.083, 5.678, 23.142], [1.833, 8.432, 21.381], [3.605, 3.08, 16.955], [1.824, 5.704, 21.19], [5.533, 7.024, 17.403], [1.472, 1.472, 17.145], [8.729, 1.915, 17.517], [5.336, 8.434, 21.369], [5.335, 0.458, 21.184], [7.083, 0.428, 23.137], [8.849, 7.226, 17.38], [3.58, 5.679, 23.135], [10.585, 9.552, 21.678], [8.831, 1.715, 22.774], [1.917, 4.158, 17.573], [8.832, 6.964, 22.771], [1.9, 0.573, 19.068], [3.583, 4.623, 19.593], [7.031, 1.789, 19.47], [5.333, 1.716, 22.768], [5.331, 3.182, 21.379], [5.267, 0.552, 19.079], [7.034, 4.522, 19.551], [10.582, 8.116, 23.206], [7.114, 7.017, 19.274], [8.853, 0.579, 19.072], [7.08, 8.119, 23.193], [5.27, 5.793, 19.093], [5.332, 6.968, 22.763], [4.832, 3.667, 15.195], [7.08, 2.869, 23.202], [10.614, 1.78, 19.27], [1.828, 3.179, 21.378], [10.58, 5.674, 23.142], [8.838, 8.428, 21.381], [10.555, 8.423, 17.745], [10.578, 4.298, 21.671], [10.579, 2.867, 23.199], [10.635, 7.018, 19.203], [10.592, 4.505, 19.432], [8.846, 5.913, 19.023], [3.579, 4.3, 21.671], [10.652, 9.749, 19.43], [3.586, 8.118, 23.192], [3.647, 7.98, 17.138], [10.586, 0.426, 23.15], [10.509, 3.137, 17.78], [5.107, 9.57, 17.664], [3.58, 2.868, 23.198], [3.586, 9.551, 21.667], [8.838, 0.453, 21.193], [5.334, 5.704, 21.186], [3.526, 7.028, 18.944], [1.831, 1.715, 22.77], [3.587, 0.427, 23.135], [5.311, 4.242, 17.602], [2.405, 3.786, 15.005], [7.061, 9.77, 19.43], [7.088, 3.14, 18.066], [7.082, 4.3, 21.673], [8.829, 3.175, 21.378], [1.829, 6.966, 22.77], [3.78, 6.62, 15.592], [5.458, 3.028, 12.654], [8.83, 5.703, 21.189], [1.872, 5.726, 18.992], [3.601, 1.331, 15.822], [3.569, 9.997, 19.657], [1.828, 0.457, 21.189], [3.648, 1.828, 18.611], [7.089, 9.551, 21.668], [7.15, 8.455, 17.773], [7.183, 9.282, 13.681], [8.941, 0.13, 14.456], [1.481, 0.231, 11.724], [1.058, 2.721, 14.4], [5.894, 1.499, 17.118], [1.75, 6.239, 14.889], [3.583, 9.434, 15.553], [0.492, 9.167, 15.585], [5.855, 5.808, 15.482], [2.043, 9.541, 17.616], [2.126, 0.086, 15.994], [8.733, 4.394, 17.631], [0.246, 3.753, 13.164], [1.643, 7.006, 17.129], [10.366, 3.017, 15.666], [6.582, 8.969, 15.788], [5.204, 0.099, 15.91], [3.96, 3.556, 13.611], [8.874, 9.698, 17.603], [7.937, 2.015, 15.134]]}, "run_times": ["melt and quench of 2 cells with the learned potential PET-MAD, 64 runs (164 atoms): 3,334 to 6,077 s each on 4 vCPUs (AMD EPYC).", "r²SCAN relaxation, 127 runs (164 atoms): 115 to 1,108 s each on 16 vCPUs (AMD EPYC, Intel Xeon).", "HSE06 single point, 4 runs (164 atoms): 477 to 693 s each on 16 vCPUs (AMD EPYC)."]}